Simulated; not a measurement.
{"formula": "Cu2MgO4", "space_group": "I4_1/amd", "property": "electric field gradients and quadrupole couplings", "method": {"name": "r²SCAN", "program": "dft", "known_error": "In our tests on 74 crystals, 83 quadrupole couplings of various elements lay typically 10% from the measured ones, and within 25% four times in five, though small ones can be far off."}, "notes": ["The gradients are for atoms at rest. Vzz is the tensor's principal value of largest size. A coupling is the size of eQVzz/h, for the isotope's tabulated quadrupole moment Q (Stone, IAEA, INDC(NDS)-0833, 2021).", "The remaining notes are on the crystal's structure and ground state.", "In our tests on oxides and fluorides of Cu or Ag that is beyond divalent, the gap in r²SCAN was typically 45 to 65% narrower than HSE06's, which may itself be too wide."], "caution": "The crystal's structure or ground state is in some doubt; see the notes after the results.", "values": {"sites": {"Cu": {"Vzz_1e21_V_per_m2": -17.4, "asymmetry": 0.14, "Vzz_axis": "at 88° to its shortest bond (to O)", "isotope": "63Cu", "quadrupole_coupling_size_MHz": 92.7, "highest_NQR_line_MHz": 46.5}, "Mg": {"Vzz_1e21_V_per_m2": -1.16, "asymmetry": 0.0, "isotope": "25Mg", "quadrupole_coupling_size_MHz": 5.59, "highest_NQR_line_MHz": 1.68}, "O": {"Vzz_1e21_V_per_m2": -10.9, "asymmetry": 0.15, "isotope": "17O", "quadrupole_coupling_size_MHz": 6.74, "highest_NQR_line_MHz": 2.01}}}, "structure": {"origin_choice": 2, "cell": {"a": 5.409, "c": 10.755}, "sites": [["Cu", "8c", 0, 0, 0], ["Mg", "4b", 0, 0.25, 0.375], ["O", "16h", 0, 0.0241, 0.7466]], "relaxed_in": "r²SCAN", "starting_structure": "a calculated one from the Materials Project"}, "ground_state": {"method": "r²SCAN", "program": "dft", "energy_above_hull_meV_per_atom": 46, "magnetic_order": "none"}, "notes_on_the_results": {"notes": ["Among the atoms of Cu, Vzz lies along 4 different directions.", "By Löwdin's projections, Cu's d orbitals hold 9.11 electrons, and dxy + dx²−y² − (dxz + dyz)/2 − dz² is −0.76, with z along the axis of Vzz. These counts move charge from anions to cations, so they compare only between sites with like neighbours, and to about 0.03 electron. A positive imbalance makes Vzz more positive, but uneven p orbitals, which aren't counted, often outweigh it.", "The remaining notes are on the crystal's structure and ground state.", "Another structure of this formula, one from the Materials Project in space group I4_1/a, lies 35 meV per atom below the crystal."]}, "run_times": {"this_property": ["r²SCAN single point with electric field gradients (14 atoms, 245 k-points): 10 s on 4 vCPUs (AMD EPYC).", "r²SCAN single point (14 atoms, 245 k-points): 8 s on 4 vCPUs (AMD EPYC).", "Together these used 72 vCPU-seconds."]}}